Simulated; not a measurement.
{"formula": "CaSn2O4", "space_group": "Imma", "property": "point defect", "of": {"defect": "O vacancy", "site_is_one_of": [["O", "8h", 0, 0.0687, 0.2475], ["O", "8i", 0.2452, 0.25, 0.0195]]}, "method": {"name": "r²SCAN supercell at one k-point, searched from several starting structures in PBEsol, corrected for its size, and set against HSE06's band edges", "program": "VASP 6.6.1, with our DFT code for the band edges and the permittivity, and pydefect 0.10.1 for the correction", "known_error": "Seven anion vacancies' levels were 0.6 eV from measured ones on average; formation energies were 0.5 eV off for Schottky and Frenkel pairs, nearly all in halides, and a like calculation of neutral oxygen vacancies was 0.8 eV off."}, "notes": ["Charges from +2 to −2 were calculated, in a supercell of 56 atoms whose images lie 9.8 Å apart. There, at one mean-value k-point, away from Γ, VASP relaxed 13 defect structures with PBEsol, and then, with r²SCAN, the best at each charge that the defect held. A relaxation stops, often at its first step in the second functional, once it is predicted to gain under 4 meV more in the first or 8 meV in the second, and that gain is counted. One that runs out of steps may have up to 50 meV left. The size correction (after Kumagai and Oba) uses a static permittivity of 11 to 21 by axis.", "The remaining notes are on the crystal's structure and ground state.", "The gap in r²SCAN is typically 20 to 30% too narrow, by our tests."], "caution": "Some of these results are doubtful; see the notes after them.", "values": {"stable_charges": null, "transition_levels": null, "formation_energy_with_fermi_level_at_valence_band_top_eV": null, "formation_energy_with_fermi_level_in_mid_gap_eV": null}, "structure": {"cell": {"a": 6.241, "b": 7.549, "c": 9.138}, "sites": [["Ca", "4a", 0, 0, 0], ["Sn", "4c", 0.25, 0.25, 0.25], ["Sn", "4e", 0, 0.25, 0.6297], ["O", "8h", 0, 0.0687, 0.2475], ["O", "8i", 0.2452, 0.25, 0.0195]], "relaxed_in": "r²SCAN", "starting_structure": "a calculated one from the Alexandria database"}, "ground_state": {"method": "r²SCAN", "program": "our DFT code", "energy_above_hull_meV_per_atom": 119, "magnetic_order": "none"}, "notes_on_the_results": {"notes": ["The band edges are HSE06's, by our DFT code, 2.4 eV apart. Aligned by the mean electrostatic potential, HSE06's valence-band top lies 0.35 eV below r²SCAN's, and its conduction-band bottom 0.19 eV above r²SCAN's, whose gap is 1.83 eV with the supercell's settings. These values leave out spin–orbit coupling, which hardly changes the ground state's gap. Unless it is said below, a deep level stays put while those edges move, so its depth changes by that edge's shift.", "The defect's levels aren't settled, since at a charge of +2, +1, 0, −1 and −2 the whole cell rearranged. Started from the same rearrangement, the perfect supercell falls by 0.51 eV in PBEsol, so at the search's rough settings the crystal itself isn't stable.", "The study goes on without counting those runs of the defect, so none of the numbers below is settled. That leaves no calculated state at a charge of −1 and −2, though one there may be stable. It may lie far lower, so any formation energy below may be far too high, and any charge beyond those that were calculated is a guess. As the Fermi level rises through the gap, the defect's charge goes from +2 to +1, then 0. (+2/+1) lies 0.79 eV above the valence-band top and 1.58 eV below the conduction-band bottom. (+1/0) lies 0.84 eV above the valence-band top and 1.53 eV below the conduction-band bottom.", "At a charge of 0, its 2 nearest Sn (at first 2.10 Å away) move about 0.2 Å inwards, and its 2 nearest Ca (at first 2.44 Å away) move about 0.2 Å outwards. At a charge of +1, with one unpaired electron and 46% of the atoms' spin on two Sn, its 2 nearest Sn (at first 2.10 Å away) move by up to 0.1 Å outwards and 0.2 Å inwards, and its 2 nearest Ca (at first 2.44 Å away) move about 0.2 Å outwards. At a charge of +2, its 2 nearest Sn (at first 2.10 Å away) move by up to 0.3 Å outwards and 0.1 Å inwards, and its 2 nearest Ca (at first 2.44 Å away) move about 0.25 Å outwards.", "Formation energy, not settled: 1.73 eV with the Fermi level in mid-gap (0.10 eV at the valence-band top and 1.73 eV at the conduction-band bottom), under the conditions of growth that favour the defect most, with a chemical potential, counted from the element at 0 K, of −2.80 eV for O, in equilibrium with elemental Sn and solid SnO₂ from the Materials Project. These energies put the crystal 119 meV per atom above its competing phases of other formulas, so it is taken as level with them, which narrows the chemical potentials' range or fixes them.", "At a charge of +1 the defect can capture an electron from the conduction-band bottom, which frees 1.53 eV. Its luminescence isn't settled, since its levels aren't, so these numbers are only for information. The atoms then move, by 5.0 amu^½ Å in mass-weighted distance, and give 0.90 eV to phonons, so the emission peaks at 0.63 eV. Of that relaxation, 0.26 eV is the correction for the cell's size, mostly for the ions' polarisation beyond it. The motion and its forces are only those within the cell. By the forces that set off that motion, the phonons' mean energy is 35 meV, and so the Huang–Rhys factor is 26. That makes the band 0.42 eV wide at half its height in the cold, and 0.54 eV at 300 K. The two states' parabolas cross 0.11 eV up, which is the classical barrier to capture without light. Any error in HSE06's gap passes into these energies.", "At a charge of +2, +1 and 0 at least one starting structure didn't settle, or rearranged the whole cell, and is left out. It didn't settle on every site, so a lower one may have been missed.", "These further numbers aren't settled. States at a charge of +2, +1, 0, −1 and −2 aren't counted, since the whole cell rearranged. If they are counted, then by r²SCAN's own states, at +2, +1, 0, −1 and −2, (+2/+1) lies 0.64 eV above the valence-band top, (+1/0) lies 0.90 eV above the valence-band top, (0/−1) lies 0.08 eV below the conduction-band bottom and the uncounted state at a charge of −2 misses being stable by 0.50 eV. A carrier in a wide orbital is counted from its band edge there, and moves with it from r²SCAN to HSE06. The energy of so spread an electron depends on the cell. At its one k-point, the perfect crystal's lowest empty level lies 0.33 eV above the conduction-band bottom. A rearranged cell's energy may include the 0.51 eV that the perfect supercell gains too. The formation energy in mid-gap is then 0.38 eV, under the conditions of growth that favour the defect most.", "The remaining notes are on the crystal's structure and ground state.", "Learned potentials relaxed some other structures of this formula and put them higher, and DFT didn't calculate them, so one may still be lower."]}, "run_times": {"this_property": ["Our DFT code, r²SCAN single point (14 atoms, 45 k-points): 5 s on 4 vCPUs (Intel Xeon 6975P-C).", "Our DFT code, HSE06 single point with band energies (14 atoms, 45 k-points, bands at 3 k-points): 61 s on 16 vCPUs (AMD EPYC).", "Our DFT code, r²SCAN single point with band energies (14 atoms, 5×5×5 k-mesh, bands at 4 k-points): 32 s on 4 vCPUs (Intel Xeon).", "Our DFT code, r²SCAN DFPT Γ-point phonons, permittivity and Born charges with their ground state (14 atoms, 72 k-points, further k-points of its own for the field's response): 2.7 min on 4 vCPUs (Intel Xeon Platinum 8488C).", "pydefect, finite-size charge corrections, 18 runs: 2 to 3 s each on 4 vCPUs (AMD EPYC), summing to 41 s.", "Its runs, timed or not, include those on the perfect crystal, and any on an element, but not those behind its hull of competing phases."]}}